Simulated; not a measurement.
{"formula": "ZrO2", "space_group": "P4_2/nmc", "property": "relaxed structure and ground state", "method": {"name": "r²SCAN0", "program": "dft", "in_general": "The crystal is relaxed with density functional theory in a plane-wave PAW code, using r²SCAN0, a hybrid of r²SCAN with a quarter of exact exchange, with spin. DFT starts from a learned potential's guess (PET-MAD or PET-OMat) where that lies near the starting structure, and from the starting structure too where the guess goes far. A few collinear magnetic orders are tried wherever a moment survives, and the relaxation keeps the starting symmetry unless such an order lowers it. All this is at 0 K, for perfectly ordered crystals, without zero-point energy, spin–orbit coupling, a Hubbard U or long-range dispersion forces. Here r²SCAN relaxes each crystal first and searches its magnetic orders. r²SCAN0 then relaxes it again on a coarser k-mesh, and its energy is corrected to the usual mesh by the change that r²SCAN shows between the two. In HSE06, where we tested it, that leaves an error of about 2 meV per atom in an insulator, and up to 20 in a metal. Where both functionals give a crystal no moments and a gap of over 0.15 eV, and r²SCAN shows that the coarser mesh displaces its structure, that is corrected in the same way."}, "values": {"volume_Å3_per_atom": 11.07, "density_g_per_cm3": 6.16, "formation_energy_eV_per_atom": -3.805, "band_gap_eV": 6.92, "least_direct_gap_eV": 7.02, "magnetic_order": "none"}, "structure": {"origin_choice": 2, "cell": {"a": 3.581, "c": 5.18}, "sites": [["Zr", "2a", 0.75, 0.25, 0.75], ["O", "4d", 0.25, 0.25, 0.05]], "relaxed_in": "r²SCAN0", "starting_structure": "a calculated one from the Materials Project", "before_relaxation": {"space_group": "P4_2/nmc", "origin_choice": 2, "cell": {"a": 3.6, "c": 5.225}, "sites": [["Zr", "2a", 0.75, 0.25, 0.75], ["O", "4d", 0.25, 0.25, 0.0518]]}}, "notes_on_the_results": {"notes": ["Relaxed ZrO₂: space group P4_2/nmc, 6 atoms in the primitive cell, 11.07 Å³ per atom, 6.16 g/cm³", "Neighbours: Zr has 8 O (4 at 2.07 and 4 at 2.37 Å) [distorted ZrO₈ cube]. O has 4 Zr (2 at 2.07 and 2 at 2.37 Å, the nearest two 120° apart). The shortest Zr–Zr distance is 3.58 Å.", "Formation energy: −3.805 eV per atom, from ω-Zr (space group P6/mmm; r²SCAN0 puts this form 18 meV per atom lower than hcp Zr) and O₂ molecules.", "Magnetism: no moments.", "r²SCAN had relaxed the crystal to 11.30 Å³ per atom.", "Band gap (r²SCAN0): 6.92 eV, indirect, from Z to Γ. The least direct gap is 7.02 eV, at Γ. On this structure r²SCAN's gap is 4.63 eV, from a point near k = (0.23, 0.23, 0) to Γ, and its least direct gap is 4.75 eV. Here k is in the reciprocal axes of the conventional cell."]}, "run_times": {"this_calculation": ["r²SCAN single point, 4 runs (6 atoms): from 1 s (75 k-points) to 6 s (150 k-points, spin-polarised) on 4 vCPUs, summing to 12 s.", "r²SCAN relaxation (6 atoms, 150 k-points, 6 steps): 12 s on 4 vCPUs (Intel Xeon).", "r²SCAN0 relaxation (6 atoms, 75 k-points, 6 steps): 38 s on 16 vCPUs (AMD EPYC).", "r²SCAN single point with band energies, 2 runs (6 atoms, 150 k-points): 2 s (bands at 10 k-points) and 6 s (bands at 90 k-points) on 4 vCPUs (AMD EPYC).", "r²SCAN0 single point with band energies (6 atoms, 72 k-points, bands at 3 k-points): 9 s on 16 vCPUs (AMD EPYC).", "Together these used 15 vCPU-minutes."]}}